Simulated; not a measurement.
{"formula": "CsLuFeS3", "space_group": "Cmcm", "property": "relaxed structure and formation energy", "method": {"name": "r²SCAN+rVV10", "program": "dft"}, "notes": ["A learned potential took the relaxation's first steps, and DFT finished it. No distortion of lower symmetry was looked for, except any that an order of spins or orbitals brings, so the crystal may be unstable against one.", "The hull is built from a list of measured and predicted phases of these elements, in the same method. Most of those were relaxed by a learned potential and then loosely by DFT, which in a few left the potential's cell as it was.", "In our tests the cohesive energies of 22 transition metals missed by 0.4 eV per atom on average, and a compound carries its elements' errors in proportion.", "A label such as S1 counts that element's sites, in the structure's order.", "Our list of phases has no other structure of this formula, so none was compared.", "Its gap is called direct or indirect in the zone of the magnetic cell, which is twice as large as the crystal's primitive cell and folds its bands.", "r²SCAN's large moments can open a gap in a chalcogenide or pnictide of Fe, Co or Ni that is really a metal, as FeSe is, though a real gap may also be over twice as wide.", "r²SCAN+rVV10 can choose the wrong magnetic order, or give one to a crystal that really has none.", "r²SCAN puts the magnetic metals Cr, Fe and Co too low in energy beside many of their compounds, so this crystal's energy above the hull may be too high."], "values": {"formation_energy_eV_per_atom": -1.607, "energy_above_hull_meV_per_atom": 25, "cohesive_energy_eV_per_atom": 4.86, "band_gap_eV": 0.24, "gap_is_direct": true, "least_direct_gap_eV": 0.24, "density_g_per_cm3": 4.96, "volume_Å3_per_atom": 25.65, "magnetic_order": "antiferromagnetic", "kind_of_order_is_decided_in_this_method": true, "net_moment_μB_per_formula_unit": 0.0, "dimensions_of_bonding": 3, "is_polar": false, "nearest_neighbours_Å": {"Fe–S": 2.3, "Lu–S": 2.68, "Cs–S": 3.49}, "neighbours": {"Cs": "8 S (2 at 3.49, 4 at 3.56 and 2 at 3.74 Å)", "Lu": "6 S at 2.68 Å and 4 Fe at 3.25 Å [LuS₆ octahedron, angles 86 to 94°]", "Fe": "4 S (2 at 2.30 and 2 at 2.35 Å) and 4 Lu at 3.25 Å [FeS₄ tetrahedron, angles 108 to 114°]", "S1": "2 Fe at 2.35 Å (113° apart), 2 Lu at 2.68 Å and 2 Cs at 3.49 Å", "S2": "1 Fe at 2.30 Å, 2 Lu at 2.68 Å and 3 Cs (2 at 3.56 and 1 at 3.74 Å)"}, "shortest_distances_of_other_pairs_Å": {"Cs–Cs": 3.92, "Lu–Lu": 3.92, "Fe–Fe": 3.92}, "lowest_mixture_of_other_formulas": [{"formula": "CsFe2S3", "space_group": "Cmcm", "share_of_atoms": 0.4, "formation_energy_eV_per_atom": -0.954, "structure_is_from": "the Materials Project"}, {"formula": "CsLu3S5", "space_group": "Pnma", "share_of_atoms": 0.3, "formation_energy_eV_per_atom": -2.279, "structure_is_by_analogy": true}, {"formula": "CsLuS2", "space_group": "P6_3/mmc", "share_of_atoms": 0.267, "formation_energy_eV_per_atom": -2.125, "structure_is_from": "the Materials Project"}, {"formula": "Fe", "share_of_atoms": 0.033}], "energy_above_that_mixture_meV_per_atom": 25}, "structure": {"cell": {"a": 3.919, "b": 15.396, "c": 10.202}, "sites": [["Cs", "4c", 0, 0.2589, 0.25], ["Lu", "4a", 0, 0, 0], ["Fe", "4c", 0, 0.531, 0.25], ["S", "4c", 0, 0.9462, 0.25], ["S", "8f", 0, 0.3878, 0.5605]], "relaxed_in": "r²SCAN+rVV10", "before_relaxation": {"source": "a calculated one from the Open Quantum Materials Database", "space_group": "Cmcm", "cell": {"a": 3.944, "b": 15.589, "c": 10.256}, "sites": [["Cs", "4c", 0, 0.2587, 0.25], ["Lu", "4a", 0, 0, 0], ["Fe", "4c", 0, 0.5323, 0.25], ["S", "4c", 0, 0.9486, 0.25], ["S", "8f", 0, 0.3897, 0.5614]]}}, "notes_on_the_results": {"notes": ["Through its 6 S, Lu shares edges with 2 Lu and 4 Fe, and corners with 2 Lu (Lu–S–Lu 144°). Through its 4 S, Fe shares edges with 4 Lu, and corners with 2 Fe (Fe–S–Fe 113°). That count leaves out Cs.", "The formation energy is relative to bcc Cs, hcp Lu (ferromagnetic in r²SCAN+rVV10, unlike the real metal; the moments lower that metal by about 25 meV per Lu atom), ferromagnetic bcc Fe and orthorhombic S₈."], "on_the_method": {"known_error": "On compounds with a large volume per atom in our tests, it missed measured formation enthalpies by 0.06 eV per atom and volumes by 1.7% on average. Its competing phases and elements may have used any of our builds. Put on one zero, their energies agreed within 0.13 meV per atom in nine of ten, but about one magnetic run in fifty ended in another state."}}, "run_times": {"relaxation_and_ground_state": ["The learned potential PET-OMat, first guess at the structure, which DFT may not use (12 atoms): 12 s on 4 vCPUs (Intel Xeon).", "r²SCAN+rVV10 single point, 2 runs (12 atoms): 22 s (120 k-points, light settings) and 26 s (48 k-points, spin-polarised) on 4 vCPUs (Intel Xeon).", "r²SCAN+rVV10 single point, 15 runs (spin-polarised): from 9 s (12 atoms, 120 k-points, light settings) to 42 s (24 atoms, 90 k-points, light settings) on 16 vCPUs (Intel Xeon), summing to 5.8 min.", "r²SCAN+rVV10 relaxation, 2 runs (spin-polarised): 16 s (24 atoms, 36 k-points, 4 steps) and 19 s (12 atoms, 120 k-points, 5 steps) on 16 vCPUs.", "r²SCAN+rVV10 single point with band energies, 3 runs (24 atoms, 60 k-points, spin-polarised): from 35 s (bands at 16 k-points) to 38 s (bands at 85 k-points) on 16 vCPUs, summing to 1.8 min.", "Together these used 2.3 vCPU-hours."]}}